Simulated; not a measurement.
{"material": "A free film of antipolar orthorhombic (Pbca) Hf0.5Zr0.5O2 with (001) faces, 6 layers of cations thick, at -1.5% biaxial strain, bare", "series": ["A free film of antipolar orthorhombic (Pbca) Hf0.5Zr0.5O2 with (001) faces, 6 layers of cations thick, bare. What changes is the strain.", "A free film of Hf0.5Zr0.5O2 with faces that come from the fluorite cube's {100}, 6 layers of cations thick, at -1.5% biaxial strain, bare. What changes is the phase and its face.", "A free film of a compound in the phase antipolar orthorhombic (Pbca) with (001) faces, 6 layers of cations thick, at -1.5% biaxial strain, bare. What changes is the compound."], "method": "Plane-wave PAW DFT in VASP 6.6.1, with static nuclei and a 600 eV cutoff, on a neutral periodic film of Hf12Zr12O48 with 14 Å of vacuum and a dipole correction. It was cut from the crystal's r²SCAN+rVV10 structure (indexed on a cell of 10.024, 5.238 and 5.063 Å at 90.0°, 90.0° and 90.0°), with a face of 5.159 × 9.874 Å at 90.0°. Hf and Zr fill alternate planes, which cross the film. Energies are on a 2×1 k-mesh that is shifted off Γ. Levels are on a 2×2 one with Γ, which can miss a band's edge, and so are HSE06's energies, as differences from r²SCAN+rVV10's. One-shot HSE06 is HSE06's energy and levels on r²SCAN+rVV10's orbitals, without self-consistency. There is no vibrational energy, substrate or electrode. The learned potential PET-MAD, with an electrostatic term of ours, relaxed 2221 arrangements of a face on 6 cuts of the crystal, with the inside held, and then 73 whole films. It also relaxed 16 starts made from the forms that like films take at another thickness or strain, in a smaller cell or in a like compound, or from its own with Hf and Zr exchanged. With steps from PET-MAD, r²SCAN+rVV10 relaxed 4 structures, and this is the lowest that keeps the phase. The others ended +0.13, +0.27 and -1.01 eV from it. No larger cell was searched, and no other phase unless this film or a like one fell into it. Every atom was free, with no symmetry. The other functionals' values are single points on that structure and on its crystal's. By our own marks, a film keeps its phase if at most a twentieth of its middle layers' bonds break, as few are new, and as vectors they lie within 0.35 Å of the crystal's on average. A bond that moves by over 1.2 Å counts as broken.", "known_errors": ["r²SCAN+rVV10's bare surface energies, as means over Wulff shapes, against 17 measured on oxides, nearly all by calorimetry on powders: 28% off on average (our mark is 25%), and 7 are too large in size; the changes between them are 79% off (mark 50%), and 37 of 49 go the right way. This missed our marks. The measurements disagree too: monoclinic ZrO2 has 3.45 J/m² by its heat of solution (Radha et al., 2009), and 1.93 by that of adsorbing water (Drazin and Castro, 2015).", "r²SCAN+rVV10's shifts of the outer atoms, against 18 from diffraction on TiO2, Al2O3, MgO and ZnO: 64% off on average (our mark is 40%), and 12 are too large in size; 16 of 18 have the right sign. This missed our marks.", "The crystals' ionisation energies in HSE06, one-shot or self-consistent, against 9 from photoemission on oxides and GaN: 7% off on average (our mark is 10%), and 3 are too large in size; the changes between them are 71% off (mark 50%), and 24 of 27 go the right way. This missed our marks.", "A search with twice the effort, from another seed, found a lower form, by over 0.02 J/m², in 0 of 40 bare films that keep their phase. The largest gain was 0.00 J/m², or 0% of their mean surface energy.", "The records give the forms so found, but a film with no such start may have missed as much.", "In PBEsol, Quantum ESPRESSO's energies for each area differ from VASP's by 1.1% on average, in 82 of our bare films.", "On average over the 306 of our bare Hf0.5Zr0.5O2 films that had both, one-shot HSE06 differs from self-consistent HSE06 by 0.2% in the energy for each area, +0.05 eV (+0.6%) in the ionisation energy and +0.13 eV (+2.4%) in the gap."], "doubts": ["It was cut through a plane of cations, which left at least one face grooved or stepped, with its outer plane only partly filled. Its layers here are equal groups of cations in order of their heights as cut, and one may span two planes.", "Some of these results are doubtful; see the notes after them."], "thickness_at_the_crystal's_density_nm": 1.54, "r²SCAN+rVV10_phase": "Of the 100 bonds that its middle has as cut, it has broken 0, and it has made 0 new. As vectors they lie 0.06 Å from the crystal's. The coordination there is 6.8. So it keeps its phase. It is only metastable, as another film that was found lies 1.01 eV a cell (42 meV per cation) lower in r²SCAN+rVV10, at the same lattice. Of the 84 bonds that that one's middle has as cut, it has broken 18, and it has made 6 new. As vectors they lie 0.62 Å from the crystal's. The coordination there is 6.5. So it has left its phase, as it was cut. Of the compound's crystals that we calculated, each turned and strained to fit, the nearest to its middle is monoclinic (P2₁/c), with the atoms a root-mean-square 0.25 Å off, and the next is non-polar orthorhombic (Pbcn), at 0.32 Å. That is no close fit.", "energies": {"about": "The film's energy over that of its crystal under the same strain, for the area of its two faces, so it's their mean.", "surface_energy_J_per_m2": {"r²SCAN+rVV10": 2.134, "r²SCAN": 1.851, "PBEsol": 1.703, "LDA": 1.964, "one-shot HSE06": 1.703, "spread_as_percent_of_the_main_value": 20}, "the_compound's_usual_phase": "monoclinic (P2₁/c)", "the_film's_energy_over_that_phase's_crystal_meV_per_cation": {"r²SCAN+rVV10": 611.5, "r²SCAN": 562.0, "PBEsol": 512.1, "LDA": 546.6, "one-shot HSE06": 528.2}, "its_own_crystal's_part_of_that_meV_per_cation": {"r²SCAN+rVV10": 46.1, "r²SCAN": 71.5, "PBEsol": 60.8, "LDA": 26.1, "one-shot HSE06": 76.8}}, "r²SCAN+rVV10_stress": {"about": "The film's stress beyond its crystal's, as the mean of its two faces. It's positive where a face would shrink, and x is along the cell's first axis.", "surface_stress_N_per_m": {"xx": -0.69, "yy": 2.29, "xy": 0.01}, "the_crystal's_own_GPa": {"xx": -8.44, "yy": -7.07, "xy": 0.01}}, "levels_eV": {"the_top's_vacuum_over_the_bottom's": {"r²SCAN+rVV10": 0.0, "r²SCAN": 0.0, "PBEsol": 0.0, "LDA": 0.0}, "about_the_edges": "Against the vacuum beside each face. The film's own edges are its last filled and first empty levels, wherever in the film they lie. The crystal's edges are those of the bulk, placed by the mean potential at the middle layers' cations, so they leave out surface states and confinement.", "the_film's_own_edges": {"r²SCAN+rVV10": {"top": {"ionisation_energy": 7.04, "electron_affinity": 3.13}, "bottom": {"ionisation_energy": 7.04, "electron_affinity": 3.13}, "gap": 3.92}, "one-shot HSE06": {"top": {"ionisation_energy": 7.8, "electron_affinity": 2.7}, "bottom": {"ionisation_energy": 7.8, "electron_affinity": 2.7}, "gap": 5.1}}, "the_crystal's_edges": {"r²SCAN+rVV10": {"top": {"ionisation_energy": 7.67, "electron_affinity": 3.07}, "bottom": {"ionisation_energy": 7.67, "electron_affinity": 3.07}, "gap": 4.6}, "one-shot HSE06": {"top": {"ionisation_energy": 8.44, "electron_affinity": 2.6}, "bottom": {"ionisation_energy": 8.44, "electron_affinity": 2.6}, "gap": 5.84}}}, "r²SCAN+rVV10_structure": {"about": "Coordinations are Hoppe's effective ones, with their weighted bond lengths. An anion's charge is Bader's, with its hydrogens'. A face's anions are those down to 1.2 Å under its outer layer of cations.", "space_group_within_0.05_A": "Pc", "its_cut_leaves_two_like_faces": true, "the_crystal": {"coordination": 6.8, "bond_A": 2.128, "bader_charge_e": 2.67, "anions": ["8 O on 3 cations at 2.10 Å, -1.33 e", "8 O on 4 cations at 2.16 Å, -1.34 e"]}, "layers_of_cations_from_the_top": {"coordination": [5.6, 6.7, 6.8, 6.8, 6.7, 5.6], "bond_A": [2.077, 2.125, 2.128, 2.128, 2.125, 2.077], "bader_charge_e": [2.59, 2.65, 2.66, 2.66, 2.65, 2.59]}, "each_face's_anions_and_any_foreign_ones_inside": {"top": ["2 O on 2 cations at 1.98 Å, -1.22 e", "4 O on 3 cations at 2.11 Å, -1.29 e", "2 O on 4 cations at 2.17 Å, -1.33 e"], "bottom": ["2 O on 2 cations at 1.97 Å, -1.22 e", "4 O on 3 cations at 2.11 Å, -1.29 e", "2 O on 4 cations at 2.17 Å, -1.33 e"]}, "cell_A": [[5.159, 0.0, 0.0], [0.0, 9.874, 0.0], [0.0, 0.0, 30.5]], "fractional_positions": {"O": "0.2940 0.7020 0.7710; 0.7987 0.7985 0.7705; 0.7247 0.5015 0.7127; 0.2287 0.0018 0.7119; 0.2092 0.4859 0.7093; 0.7109 0.0195 0.7086; 0.6946 0.7551 0.6901; 0.1946 0.7448 0.6899; 0.6039 0.2941 0.6509; 0.1064 0.2050 0.6494; 0.7634 0.5254 0.6267; 0.2618 0.9763 0.6256; 0.2344 0.4747 0.6253; 0.7334 0.0272 0.6242; 0.3814 0.7041 0.6049; 0.8824 0.7947 0.6030; 0.8788 0.2917 0.5653; 0.3760 0.2079 0.5640; 0.7392 0.5258 0.5429; 0.2399 0.9770 0.5419; 0.2631 0.4769 0.5418; 0.7640 0.0257 0.5409; 0.1255 0.7085 0.5204; 0.6218 0.7913 0.5186; 0.6218 0.2913 0.4814; 0.1255 0.2085 0.4796; 0.7640 0.5257 0.4591; 0.2631 0.9769 0.4582; 0.2399 0.4770 0.4581; 0.7392 0.0258 0.4571; 0.3760 0.7079 0.4360; 0.8787 0.7917 0.4347; 0.8823 0.2948 0.3970; 0.3814 0.2041 0.3951; 0.7333 0.5272 0.3758; 0.2344 0.9748 0.3748; 0.2618 0.4763 0.3744; 0.7633 0.0254 0.3733; 0.1064 0.7051 0.3506; 0.6039 0.7942 0.3491; 0.1946 0.2448 0.3101; 0.6946 0.2551 0.3099; 0.7108 0.5195 0.2914; 0.2091 0.9860 0.2907; 0.2286 0.5019 0.2881; 0.7246 0.0015 0.2873; 0.7986 0.2985 0.2295; 0.2938 0.2021 0.2290", "Zr": "0.4743 0.8490 0.7407; 0.9628 0.9128 0.6706; 0.9605 0.3882 0.6681; 0.5336 0.3840 0.5847; 0.5355 0.8769 0.5826; 0.9678 0.3853 0.5012; 0.9678 0.8853 0.4988; 0.5355 0.3769 0.4174; 0.5336 0.8840 0.4153; 0.9605 0.8882 0.3319; 0.9628 0.4129 0.3294; 0.4742 0.3491 0.2593", "Hf": "0.9750 0.6512 0.7380; 0.4637 0.5905 0.6702; 0.4600 0.1101 0.6669; 0.0344 0.1138 0.5843; 0.0366 0.6192 0.5831; 0.4668 0.1123 0.5010; 0.4668 0.6123 0.4990; 0.0366 0.1192 0.4169; 0.0344 0.6138 0.4157; 0.4600 0.6102 0.3331; 0.4636 0.0906 0.3298; 0.9749 0.1513 0.2620"}}, "notes_on_the_results": {"doubts": ["Any faces with which it leaves its phase are passed over, so its faces needn't be those that it has at other thicknesses.", "No barrier towards the lower film was calculated, so this one may only rest on a shoulder on the way there."]}, "run_times": ["a crystal's r²SCAN+rVV10 relaxation in VASP, with steps from PET-MAD, 7 runs (12 to 24 atoms): 246 to 776 s each on 16 vCPUs (AMD EPYC, Intel Xeon).", "a search of the faces with the learned potential PET-MAD, 6 runs (72 atoms): 330 to 718 s each on 16 vCPUs (AMD EPYC, Intel Xeon).", "a film's r²SCAN+rVV10 relaxation in VASP, with steps from PET-MAD, 4 runs (72 atoms): 736 to 1,103 s each on 16 vCPUs (AMD EPYC, Intel Xeon).", "relaxations with the learned potential PET-MAD, 4 runs (72 atoms): 47 to 132 s each on 8 vCPUs (AMD EPYC, Intel Xeon).", "a film's single points in VASP, in r²SCAN+rVV10, r²SCAN, PBEsol and the LDA, with Bader's charges by critic2 (72 atoms): 1,471 s on 16 vCPUs (AMD EPYC).", "a film's one-shot HSE06 single point in VASP, after one in r²SCAN+rVV10 (72 atoms): 1,282 s on 32 vCPUs (AMD EPYC).", "a crystal's single points in VASP, in r²SCAN+rVV10, r²SCAN, PBEsol and the LDA, with Bader's charges by critic2, 2 runs (24 atoms): 403 to 455 s each on 8 vCPUs (AMD EPYC).", "a crystal's one-shot HSE06 single point in VASP, after one in r²SCAN+rVV10, 3 runs (24 atoms): 251 to 337 s each on 16 vCPUs (AMD EPYC, Intel Xeon).", "a crystal's single points in VASP, in r²SCAN+rVV10, r²SCAN, PBEsol and the LDA, with Bader's charges by critic2, 2 runs (12 to 24 atoms): 322 to 362 s each on 16 vCPUs (AMD EPYC).", "a crystal's one-shot HSE06 single point in VASP, after one in r²SCAN+rVV10 (12 atoms): 210 s on 8 vCPUs (AMD EPYC)."]}